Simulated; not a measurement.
{"formula": "V6FeCo", "space_group": "Pm-3", "property": "magnetocrystalline anisotropy and orbital moments", "method": {"name": "r²SCAN with spin–orbit coupling, by second variation with a local stand-in for r²SCAN's exchange–correlation kernel in the spins' response", "program": "dft", "known_error": "We haven't tested its orbital moments against measurements."}, "notes": ["In the calculated order, spins are opposed in all of the Fe–Fe pairs at 4.63 Å and in none at 6.54 Å. The real crystal's pattern can be another.", "Orbital moments are means over a site's atoms, within atomic spheres, in second variation, and positive where parallel to the atom's spin.", "The finest k-mesh has 216 points, with 115 empty bands and a smearing of 0.1 eV.", "The remaining notes are on the crystal's structure and ground state.", "r²SCAN puts the magnetic metals Cr, Fe and Co too low in energy beside many of their compounds, so one that has been made can seem unstable, most of all where that element is among its competing phases.", "r²SCAN can give a metal moments that are too large, or that the real one lacks, and can choose the wrong order."], "values": {"anisotropy_constant_MJ_per_m3": null, "orbital_moments_μB": {"spins along a": {"Fe": 0.026}}}, "structure": {"cell": {"a": 4.626}, "sites": [["V", "6f", 0.2496, 0, 0.5], ["Fe", "1a", 0, 0, 0], ["Co", "1b", 0.5, 0.5, 0.5]], "relaxed_in": "r²SCAN", "starting_structure": "a calculated one from the Open Quantum Materials Database"}, "ground_state": {"method": "r²SCAN", "program": "dft", "energy_above_hull_meV_per_atom": 4, "magnetic_order": "antiferromagnetic"}, "notes_on_the_results": {"notes": ["Spin–orbit coupling is added to the collinear state by second variation. In r²SCAN the spin moments within atomic spheres are Fe ±1.53 μB.", "The crystal and its order are cubic, so to second order in the coupling no direction is favoured. The fourth-order constant that is left isn't calculated. In a metal it is usually some hundredths of a MJ/m³, but can be much more where an atom has a large orbital moment."]}, "run_times": {"this_property": ["r²SCAN single point with force-theorem magnetic anisotropy (16 atoms, 6×6×6 k-mesh, spin-polarised): 31 s on 16 vCPUs (AMD EPYC)."]}}